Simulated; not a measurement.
{"formula": "Pt3Cd2Ga", "space_group": "R-3m", "property": "plasma frequency and Fermi velocity", "method": {"name": "r²SCAN", "program": "The DFT code and BoltzTraP2 26.3.1", "known_error": "In our tests on 28 metals, its plasma frequencies missed the measured ones by 13% in the median and were mostly too high, most of all in the magnets Fe and FeSn, at 1.7 and 2.6 times the measured."}, "notes": ["BoltzTraP2 interpolated the bands from 231 irreducible k-points. The sums over the Fermi surface are at 300 K, without spin–orbit coupling. The plasma frequency is Drude's, unscreened. All electrons are taken to have one mean free path λ, which isn't calculated. Correlations that make electrons heavier are left out."], "values": {"plasma_frequency_eV": 4.3, "rms_fermi_velocity_1e5_m_per_s": 7.23, "resistivity_times_mean_free_path_1e-16_ohm_m2": 20.0, "lowest_plasma_frequency_eV": 3.5, "highest_plasma_frequency_eV": 5.56, "resistivity_times_mean_free_path_along_best_axis_1e-16_ohm_m2": 12.3, "resistivity_times_mean_free_path_along_worst_axis_1e-16_ohm_m2": 29.0}, "structure": {"cell": {"a": 5.517, "c": 11.689}, "sites": [["Pt", "9d", 0.5, 0, 0.5], ["Cd", "6c", 0, 0, 0.3773], ["Ga", "3a", 0, 0, 0]], "relaxed_in": "r²SCAN", "starting_structure": "a calculated one from the Alexandria database"}, "ground_state": {"method": "r²SCAN", "program": "dft", "energy_above_hull_meV_per_atom": 0, "magnetic_order": "none"}, "notes_on_the_results": {"notes": ["The plasma frequency is 3.50 eV in the ab plane and 5.56 along c, with a root mean square of 4.30. On their own k-mesh, these sums have 0.23 states per eV and atom at the Fermi level.", "The resistivity times λ is 29.0 × 10⁻¹⁶ Ω m² in the ab plane and 12.3 along c, with a harmonic mean of 20.0."]}, "run_times": {"this_property": ["r²SCAN single point with band energies, 3 runs (6 atoms, 484 k-points): from 18 s (bands at 85 k-points) to 38 s (bands at 320 k-points) on 4 vCPUs (Intel Xeon), summing to 79 s.", "BoltzTraP2, band interpolation and Boltzmann transport, 2 runs (6 atoms, 3 bands): 5 s (85 irreducible k-points) and 5 s (231 irreducible k-points) on 4 vCPUs (AMD EPYC).", "Together these used 5.9 vCPU-minutes."]}}